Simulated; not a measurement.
{"formula": "Pb2(CO3)Cl2", "space_group": "P4/mbm", "property": "electric field gradients and quadrupole couplings", "method": {"name": "r²SCAN", "program": "dft", "known_error": "In our tests on 74 crystals, 83 quadrupole couplings of various elements lay typically 10% from the measured ones, and within 25% four times in five, though small ones can be far off."}, "notes": ["The gradients are for atoms at rest. Vzz is the tensor's principal value of largest size. A coupling is the size of eQVzz/h, for the isotope's tabulated quadrupole moment Q (Stone, IAEA, INDC(NDS)-0833, 2021). A site's number counts its element's sites in the structure's order.", "Spin–orbit coupling is left out, which can move the gradients at and beside Pb. In our tests it moved some heavy elements' by next to nothing, and Bi's in Bi₂Se₃ by over half.", "We haven't compared a gradient at Pb with measurement, so the known error doesn't cover it.", "The remaining notes are on the crystal's structure and ground state.", "The gap in r²SCAN is typically 20 to 30% too narrow, by our tests.", "With spin–orbit coupling a gap in r²SCAN is usually too narrow, so it needn't be nearer the real one than the gap without."], "caution": "Some of these results are doubtful; see the notes after them.", "values": {"sites": {"Pb": {"Vzz_1e21_V_per_m2": -21.7, "asymmetry": 0.17}, "C": {"Vzz_1e21_V_per_m2": 2.89, "asymmetry": 0.14}, "O1": {"Vzz_1e21_V_per_m2": 10.3, "asymmetry": 0.17, "isotope": "17O", "quadrupole_coupling_size_MHz": 6.37, "highest_NQR_line_MHz": 1.9}, "O2": {"Vzz_1e21_V_per_m2": 11.9, "asymmetry": 0.91, "isotope": "17O", "quadrupole_coupling_size_MHz": 7.38, "highest_NQR_line_MHz": 1.98}, "Cl1": {"Vzz_1e21_V_per_m2": -8.61, "asymmetry": 0.0, "Vzz_axis": "along c", "isotope": "35Cl", "quadrupole_coupling_size_MHz": 17.0, "highest_NQR_line_MHz": 8.51}, "Cl2": {"Vzz_1e21_V_per_m2": -2.85, "asymmetry": 0.78, "Vzz_axis": "at right angles to c", "isotope": "35Cl", "quadrupole_coupling_size_MHz": 5.63, "highest_NQR_line_MHz": 3.08}}}, "structure": {"cell": {"a": 8.156, "c": 8.936}, "sites": [["Pb", "8k", 0.1656, 0.6656, 0.2587], ["C", "4g", 0.3222, 0.8222, 0], ["O", "4g", 0.2093, 0.7093, 0], ["O", "8k", 0.3725, 0.8725, 0.1276], ["Cl", "4e", 0, 0, 0.2412], ["Cl", "4h", 0.3516, 0.8516, 0.5]], "relaxed_in": "r²SCAN", "starting_structure": "a measured one from the Crystallography Open Database"}, "ground_state": {"method": "r²SCAN", "program": "dft", "energy_above_hull_meV_per_atom": 0, "magnetic_order": "none"}, "notes_on_the_results": {"notes": ["By Löwdin's projections, Cl1's p orbital along the axis of Vzz holds 1.96 electrons, and the two across it 1.78 each on average; Cl2's p orbital along the axis of Vzz holds 1.89 electrons, and the two across it 1.82 each on average. These counts move charge from anions to cations, so they compare only between sites with like neighbours, and to about 0.03 electron. In our tests an imbalance of under 0.2 electron followed the gradient poorly.", "Where the asymmetry is near 1, Vzz's sign and axis say little."]}, "run_times": {"this_property": ["r²SCAN single point with electric field gradients (32 atoms, 5×5×5 k-mesh): 11 s on 16 vCPUs (AMD EPYC).", "r²SCAN single point (32 atoms, 5×5×5 k-mesh): 20 s on 16 vCPUs (AMD EPYC).", "Together these used 8.3 vCPU-minutes."]}}